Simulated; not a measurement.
{"formula": "Li7Ti5O12", "space_group": "P1", "property": "magnetic ground state among collinear orders", "method": {"name": "r²SCAN+U (U = 1.4 eV on Ti)", "program": "dft", "known_error": "On oxides and halides with a U in our tests, it told rightly whether a magnet has a net moment or is an antiferromagnet in 158 of 184, missed measured ordered moments by 0.3 μB on average, and gave an order to 10 of 11 that really have none. Its competing phases and elements may have used any of our builds. Put on one zero, their energies agreed within 0.13 meV per atom in nine of ten, but about one magnetic run in fifty ended in another state."}, "notes": ["The moments are spins alone, and a site's is that within a sphere whose radius is about 0.4 of its atom's shortest bond.", "A label such as Ti3 counts that element's sites, in the structure's order.", "A U can give moments to a compound with one d electron that really has none, as it does the metal SrVO₃, and VO₂, whose ions really pair.", "With a U, an order of the d orbitals can distort a crystal far more than it really does."], "caution": "Some of these results are doubtful; see the notes after them.", "values": {"magnetic_order": "ferromagnetic", "kind_of_order_is_decided_in_this_method": false, "net_moment_μB_per_formula_unit": 3.0, "magnetisation_T": 0.16, "site_moments_μB": {"Ti3": 0.65, "Ti5": 0.66, "Ti1": 0.65, "O12": 0.04, "O4": 0.04}, "list_of_orders": [{"order": "spins opposed in none of the Ti1–Ti3 pairs at 2.90 Å, none of the Ti3–Ti5 pairs at 2.90 Å and all at 9.81 Å", "energy_meV_per_magnetic_atom": 0.0}, {"order": "parallel spins", "energy_meV_per_magnetic_atom": 0}, {"order": "spins opposed in half of the Ti1–Ti3 pairs at 2.90 Å, none of the Ti3–Ti5 pairs at 2.90 Å and none at 9.81 Å", "energy_meV_per_magnetic_atom": 8.0}, {"order": "spins opposed in all of the Ti1–Ti3 pairs at 2.90 Å, half of the Ti3–Ti5 pairs at 2.90 Å and all at 9.81 Å", "energy_meV_per_magnetic_atom": 23}]}, "structure": {"cell": {"a": 5.105, "b": 5.108, "c": 9.829, "alpha": 95.01, "beta": 94.9, "gamma": 119.98}, "sites": [["Li", "1a", 0, 0, 0], ["Li", "1a", 0.0706, 0.3995, 0.2458], ["Li", "1a", 0.15, 0.8057, 0.4894], ["Li", "1a", 0.3058, 0.6468, 1], ["Li", "1a", 0.4834, 0.4849, 0.4946], ["Li", "1a", 0.6594, 0.3055, 0], ["Li", "1a", 0.8275, 0.1533, 0.4891], ["Ti", "1a", 0.2254, 0.2208, 0.745], ["Ti", "1a", 0.4041, 0.0672, 0.2482], ["Ti", "1a", 0.5714, 0.9116, 0.7449], ["Ti", "1a", 0.7352, 0.7313, 0.2422], ["Ti", "1a", 0.9155, 0.5652, 0.745], ["O", "1a", 0.0323, 0.7205, 0.133], ["O", "1a", 0.1072, 0.0786, 0.3574], ["O", "1a", 0.1892, 0.5257, 0.6241], ["O", "1a", 0.2782, 0.9403, 0.8685], ["O", "1a", 0.3916, 0.3621, 0.133], ["O", "1a", 0.4651, 0.795, 0.3574], ["O", "1a", 0.5312, 0.1845, 0.6266], ["O", "1a", 0.6056, 0.6012, 0.851], ["O", "1a", 0.6739, 0.0027, 0.1329], ["O", "1a", 0.749, 0.4364, 0.3575], ["O", "1a", 0.8733, 0.868, 0.6265], ["O", "1a", 0.9458, 0.2746, 0.8714]], "relaxed_in": "r²SCAN+U (U = 1.4 eV on Ti)", "starting_structure": "a calculated one from the Materials Project"}, "ground_state": {"method": "r²SCAN+U", "program": "dft", "energy_above_hull_meV_per_atom": 8}, "notes_on_the_results": {"notes": ["By their coarse meshes of k-points, the list's energies can be several meV off.", "The crystal's relaxation began in space group C2/m with 24 atoms in the primitive cell, and didn't keep that symmetry.", "The magnetic order is undecided, since the lowest states are too close to rank with confidence. One of them has opposed spins and no net moment, and the values are for another.", "This is the lowest state found from 34 collinear starts. The list's distances and energies, per magnetic atom, are from rougher runs with fewer k-points, on the structure relaxed from parallel spins. With the full k-points, and relaxed only where that promised a gain, the best other state lies within 0.1 meV per magnetic atom of it. The list leaves out further states, from +8.0 up. The atoms that count as magnetic here are 3/5 of the Ti.", "The electrons with a U may settle in several states, and this is the lowest that a search found in this cell. The orbitals with a U have less symmetry than the starting structure, and the atoms were free to follow."]}}